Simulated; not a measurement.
{"formula": "Pb2Hg4O(NO3)6", "space_group": "Fd-3m", "property": "effective masses", "method": {"name": "r²SCAN without spin–orbit coupling or phonons, as the bare bands' conductivity masses, averaged over each edge's carriers at 300 K", "program": "The DFT code and BoltzTraP2 26.3.1", "known_error": "We have no test on bands as narrow as its holes', whose masses depend strongly on the functional, and whose real carriers often hop as small polarons, while in our tests the electrons' masses of 12 semiconductors were 8% off HSE06's."}, "notes": ["The distance to the next band is the least at one k-point, among the states within 0.1 eV of the edge.", "Spin–orbit coupling on its heavy atoms can change the masses markedly.", "Values are capped at 50 mₑ. A heavier mass is only rough, and the interpolation's noise can make it far too light.", "The remaining notes are on the crystal's structure and ground state.", "The gap in r²SCAN is typically 20 to 30% too narrow, by our tests."], "values": {"electron_mass_mₑ": 0.52, "electron_density_of_states_mass_mₑ": 0.51, "effective_density_of_conduction_states_at_300_K_per_cm3": 9.2e+18, "conduction_bottom_at": "Γ", "distance_to_the_next_conduction_band_eV": 1.47, "hole_mass_mₑ": "over 50", "hole_density_of_states_mass_mₑ": "over 50", "valence_top_at": "X", "distance_to_the_next_valence_band_eV": 0.0}, "structure": {"origin_choice": 2, "cell": {"a": 15.53}, "sites": [["Pb", "16c", 0, 0, 0], ["Hg", "32e", 0.4539, 0.4539, 0.4539], ["N", "48f", 0.3622, 0.125, 0.125], ["O", "8b", 0.375, 0.375, 0.375], ["O", "48f", 0.2811, 0.125, 0.125], ["O", "96g", 0.0755, 0.0755, 0.8477]], "relaxed_in": "r²SCAN", "starting_structure": "a calculated one from the Materials Project"}, "ground_state": {"method": "r²SCAN", "program": "dft", "energy_above_hull_meV_per_atom": 0, "magnetic_order": "none"}, "notes_on_the_results": {"notes": ["The valence band comes within 0.02 eV of its top at Γ too.", "Holes, whose edge lies at X: 240 mₑ in all directions. Their band comes within 0.02 eV of that edge at Γ, where the gap counts as direct. Their density-of-states mass, with all bands and valleys, is 50 mₑ. Two bands meet at the edge, to within 5 meV."]}, "run_times": {"this_property": ["r²SCAN single point with band energies, 5 runs (62 atoms, 16 k-points): from 13 s (bands at 8 k-points) to 3.8 min (bands at 320 k-points) on 16 vCPUs (AMD EPYC), summing to 6.8 min.", "r²SCAN single point with band energies (62 atoms, 16 k-points, bands at 1 k-point): 17 s on 4 vCPUs (AMD EPYC).", "BoltzTraP2, band interpolation and Boltzmann transport (62 atoms, 17 bands, 53 irreducible k-points): 5 s on 4 vCPUs (Intel Xeon).", "Together these used 1.8 vCPU-hours."]}}